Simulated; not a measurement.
{"fragment": "BI", "formula": "BI", "face": "Mo(110)", "about": "Part of a network of reactions for the thermal atomic layer deposition of Mo on itself. The slab was cut from the crystal at rev-vdW-DF2's lattice (a = 3.149 Å), and is 6.7 Å thick, with its lowest 50% of atoms held. In rev-vdW-DF2's tests of this slab with Cl, CO and an adatom, a finer k-mesh than the energies' moved an energy of adsorption by up to 0.03 eV (1.5%), a wider cell (where the site was the same) by 0.02 eV (0.8%), and more held layers by 0.02 eV (0.9%), where the percentages are of those energies' mean size. ", "method": "Plane-wave PAW DFT. rev-vdW-DF2 made the structures and vibrations, from starts that learned potentials proposed, and r²SCAN+rVV10, optB88-vdW and RPBE are single points on those structures. optB88-vdW is close kin to rev-vdW-DF2, so their agreement shows little, and RPBE has no dispersion, so it binds large fragments too weakly. A star marks what is adsorbed. Each fragment is alone in its cell on a clean face, where a film that grows is crowded and rough. Energies are electronic, with no zero-point energy unless they say so. The slab is Mo64, with its lowest 32 atoms held, in a cell of 1.12 nm² by 22.5 Å, with a dipole correction. Its k-mesh is 2×2 shifted for structures and 3×3 for energies, which are extrapolated from a Gaussian smearing of 0.2 eV. Each energy had a search for lower electronic states. rev-vdW-DF2's also tested for a magnet, and the other methods have spin only where it found one. Free molecules and solids were relaxed in rev-vdW-DF2 too, in cells and meshes of their own, and each method has one cutoff for them and the slab. Atoms count as bonded within 1.22 times the sum of their covalent radii plus 0.1 Å, and hollows of different stacking aren't told apart. Wavenumbers are with the slab held still, so by the reduced mass the stretch of a bond to one of its atoms is too low, by up to about half where that atom is much the lighter.", "search": "The learned potential PET-MAD relaxed 40 starts, which were made by docking it at random sites. It then tried 16 changes to the lowest. Another learned potential relaxed 48 more starts. DFT relaxed 3 of the proposed structures. Its state came from none of those searches' starts, but from a second search or a saddle's descent.", "known_errors": ["Against 9 binding energies of H, O and small molecules on Ru, Rh and Ir, derived from measurements, the mean absolute error was 0.33 eV (29% of the mean size) in rev-vdW-DF2, 0.49 (43%) in r²SCAN+rVV10, 0.33 (29%) in optB88-vdW and 0.29 (25%) in RPBE. In rev-vdW-DF2, all of them were too strong. RPBE's error is mostly that of NH₃ and two alkanes, which it binds too weakly or not at all. In rev-vdW-DF2, 7 differences between them of over 0.2 eV (0.61 on average) were 25% off, and 100% had the right sign. So rev-vdW-DF2 missed our pass mark (0.2 eV and 25%, with differences under 50% off and 85% right in sign). Trends between faces are barely tested. No measured case had a halogen, a precursor or a large ligand, or was on Mo or a compound.", "A random 75 early fragments were searched again, about three times as hard and from another seed. In rev-vdW-DF2 that found a state over 0.1 eV lower (3% of a mean formation energy) in 6 of them, by at most 0.8 eV. The larger ones among them had had about 50 to 65 starts on PET-MAD, where later ones have 112."], "first_starts_that_became_something_else_on_PET-MAD": {"B* + I*": 39}, "formation_energy_eV": {"reaction": "BH3(g) + HI(g) → BI* + 2 H2(g)", "rev-vdW-DF2": -2.64, "r²SCAN+rVV10": -2.83, "optB88-vdW": -2.53, "RPBE": -2.02, "range": "0.81 eV, 32% of their mean size (0.30 eV without RPBE)", "signs": "agree"}, "in_rev-vdW-DF2": {"bonded": "B to 4 Mo; I to 1 Mo", "bonds_to_the_slab_Å": {"B1–Mo(s)": [2.1, 2.17, 2.54, 2.54], "I2–Mo(s)": [2.92]}, "own_bonds_Å": {"B1–I2": 2.23}, "bader_charge_e": -0.72, "bader_charges_e": {"B1": -0.5, "I2": -0.22}, "work_function_eV": {"clean": 4.84, "with_it": 4.7}, "d_band_centre_of_the_bonded_atoms_when_clean_eV": -0.21, "largest_move_of_a_slab_atom_Å": 0.12, "wavenumbers_cm-1": "9i 48 120 211 449 668", "structure_Å": "B1 0.00 0.00 1.37; I2 -0.89 -1.28 2.95; Mo(s) -0.99 -1.40 0.04; Mo(s) -1.78 1.25 0.05; Mo(s) 1.77 -1.26 0.05; Mo(s) 0.94 1.33 0.03"}, "doubts": ["Some of these results are doubtful; see the notes after them."], "notes_on_the_results": {"doubts": ["In DFT 2 of its 3 starts didn't stay whole, and the lowest of those became B* + I*, so this minimum may be a high and short-lived one, whose energy is no guide to how strongly the face binds it."]}, "run_times": ["a search for a fragment's poses with the learned potential PET-MAD (66 atoms): 89 s on 16 vCPUs (AMD EPYC).", "relaxations with a learned potential, and not DFT (66 atoms): 6 s on one shared H100.", "rev-vdW-DF2 relaxation of a slab, 4 runs (64 to 66 atoms): 25 to 464 s each on 16 vCPUs (AMD EPYC, Intel Xeon).", "rev-vdW-DF2 single point on a slab, with a search for lower electronic states, 3 runs (64 to 66 atoms): 19 to 323 s each on 16 vCPUs (AMD EPYC, Intel Xeon).", "r²SCAN+rVV10 single point on a slab, with a search for lower electronic states, 2 runs (64 to 66 atoms): 123 to 125 s each on 16 vCPUs (AMD EPYC).", "optB88-vdW single point on a slab, with a search for lower electronic states, 2 runs (64 to 66 atoms): 37 to 42 s each on 16 vCPUs (AMD EPYC).", "RPBE single point on a slab, with a search for lower electronic states, 2 runs (64 to 66 atoms): 32 to 51 s each on 16 vCPUs (AMD EPYC, Intel Xeon).", "rev-vdW-DF2 force constants of an adsorbate by finite differences in the DFT code (66 atoms): 171 s on 16 vCPUs (AMD EPYC)."]}